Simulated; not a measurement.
{"formula": "C8H22N8NiO10", "space_group": "P-1", "property": "Bader charges", "method": {"name": "r²SCAN+rVV10, with Bader's analysis of the density", "program": "our DFT code", "known_error": "In our tests on over 100 crystals, our DFT code's and VASP's mean charges of an element differed by 0.01 e in the median, and by about 0.3 e at most, in perchlorates, where our DFT code's match a calculation with all the electrons."}, "notes": ["Sites are numbered by element in the order of the structure's list, and are given only where an element's atoms differ by 0.05 e or more.", "A Bader charge is not an oxidation state: in a salt it's usually smaller, and in an alloy it also counts how the atoms share the space.", "Our own script averages the atoms' charges, and gives any maximum of the density on a bond between two like atoms of a non-metal or metalloid to those atoms.", "The remaining notes are on the crystal's structure and ground state.", "Without a U, the gap in r²SCAN+rVV10 of a compound with moments on an open d shell can be several times too narrow.", "r²SCAN+rVV10 can choose the wrong magnetic order, or give one to a crystal that really has none."], "caution": "The crystal's structure or ground state is in some doubt; see the notes after the results.", "values": {"mean_charges_e": {"Ni": 1.39, "C": 1.29, "O": -1.27, "N": -1.07, "H": 0.44}, "charges_of_unlike_sites_e": {"C1": 1.8, "C2": 1.71, "C3": 1.72, "C4": -0.06, "N1": -1.36, "N2": -0.91, "N3": -1.31, "N4": -0.71, "H1": 0.52, "H2": 0.5, "H3": 0.5, "H4": 0.5, "H5": 0.09, "H6": 0.64, "H7": 0.48, "H8": 0.42, "H9": 0.64, "H10": 0.09, "H11": 0.4}, "mean_basin_volumes_Å3": {"Ni": 8.6, "C": 5.5, "O": 15.0, "N": 14.6, "H": 3.1}}, "structure": {"cell": {"a": 6.792, "b": 7.148, "c": 9.449, "alpha": 103.9, "beta": 102.96, "gamma": 111.9}, "sites": [["Ni", "1a", 0, 0, 0], ["C", "2i", 0.1179, 0.2598, 0.5621], ["C", "2i", 0.197, 0.7368, 0.1198], ["C", "2i", 0.2493, 0.7877, 0.8586], ["C", "2i", 0.3057, 0.7209, 0.9971], ["O", "2i", 0.1068, 0.8624, 0.1438], ["O", "2i", 0.1268, 0.8843, 0.8468], ["O", "2i", 0.2117, 0.6254, 0.2029], ["O", "2i", 0.2931, 0.2859, 0.1054], ["O", "2i", 0.3343, 0.7454, 0.7573], ["N", "2i", 0.0807, 0.7379, 0.4622], ["N", "2i", 0.2143, 0.2752, 0.4521], ["N", "2i", 0.2283, 0.2502, 0.6933], ["N", "2i", 0.3997, 0.2274, 0.4649], ["H", "2i", 0.136, 0.7074, 0.3705], ["H", "2i", 0.1069, 0.2373, 0.3428], ["H", "2i", 0.1642, 0.7382, 0.5668], ["H", "2i", 0.143, 0.2066, 0.7648], ["H", "2i", 0.2845, 0.5561, 0.9527], ["H", "2i", 0.2777, 0.4169, 0.151], ["H", "2i", 0.3673, 0.2281, 0.6939], ["H", "2i", 0.3509, 0.0908, 0.3733], ["H", "2i", 0.4344, 0.2941, 0.1695], ["H", "2i", 0.4888, 0.8166, 0.0588], ["H", "2i", 0.526, 0.3491, 0.4537]], "relaxed_in": "r²SCAN+rVV10", "starting_structure": "a measured one from the Crystallography Open Database"}, "ground_state": {"method": "r²SCAN+rVV10", "program": "our DFT code", "energy_above_hull_meV_per_atom": 110, "magnetic_order": "ferromagnetic", "kind_of_order_is_decided_in_this_method": false}, "notes_on_the_results": {"notes": ["The remaining notes are on the crystal's structure and ground state.", "The magnetic order is undecided, since the lowest states are too close to rank with confidence."]}, "run_times": {"this_property": ["Our DFT code, r²SCAN+rVV10 single point with Bader charges (49 atoms, 120 k-points, spin-polarised): 79 s on 16 vCPUs (AMD EPYC)."]}}